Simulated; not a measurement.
{"formula": "CsBaNpBr6", "space_group": "P-31c", "property": "magnetic ground state among collinear orders", "method": {"name": "r²SCAN+U (U = 1 eV on Np)", "program": "dft", "known_error": "Our tests don't give its error for the magnetic order of a compound of Np or Pu, and it can choose the wrong order, or give one to a crystal that really has none."}, "notes": ["The moments are spins alone, and a site's is that within a sphere whose radius is about 0.4 of its atom's shortest bond.", "The values with spin–orbit coupling rest on a further run, with no atom moved and the spins started along c. All the others leave it out. A small change in an actinide's spin doesn't show that the coupling matters little.", "The moments on neptunium are the spins alone, without the orbital moment, which opposes the spin and is usually as large or larger. The real moments on neptunium, and their order, may be quite different, or they may vanish.", "With spin–orbit coupling a gap in r²SCAN+U is usually too narrow, so it needn't be nearer the real one than the gap without."], "caution": "Some of these results are doubtful; see the notes after them.", "structure": {"cell": {"a": 8.182, "c": 14.662}, "sites": [["Cs", "2b", 0, 0, 0], ["Ba", "2c", "1/3", "2/3", 0.25], ["Np", "2d", "2/3", "1/3", 0.25], ["Br", "12i", 0.0278, 0.3851, 0.6374]], "relaxed_in": "r²SCAN+U (U = 1 eV on Np)", "starting_structure": "a calculated one from the Alexandria database"}, "values": {"magnetic_order": "ferromagnetic", "kind_of_order_is_decided_in_this_method": false, "net_moment_μB_per_formula_unit": 4.0, "magnetisation_T": 0.11, "site_moments_μB": {"Np": 3.78}, "with_spin_orbit": {"sizes_of_spin_moments_μB": {"Np": 3.65}, "net_spin_moment_μB_per_formula_unit": 3.88}, "without_it_on_the_same_k_points": {"sizes_of_spin_moments_μB": {"Np": 3.78}, "net_spin_moment_μB_per_formula_unit": 4.0}}, "ground_state": {"method": "r²SCAN+U", "program": "dft", "energy_above_hull_meV_per_atom": 57}, "notes_on_the_results": {"notes": ["The magnetic order is undecided, since the lowest states are too close to rank with confidence. One of them has opposed spins and no net moment, and the values are for another. The spins lie 8.2 Å or more apart and hardly couple, so they would be paramagnetic at all but the lowest temperatures.", "This is the lowest state found from six collinear starts. With the full k-points, and relaxed only where that promised a gain, the best other state, in which the share of Np–Np pairs that are opposed is none at 8.18 Å and all at 8.72 Å, lies within 0.1 meV per Np of it.", "The electrons with a U may settle in several states, and this is the lowest that a search found in this cell."]}}